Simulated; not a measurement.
{"formula": "BaPr2CoS5", "space_group": "I4/mcm", "property": "altermagnetism and spin splitting", "method": {"name": "r²SCAN", "program": "our DFT code", "known_error": "Its classing of a given order agreed with a second analysis for all 137 antiferromagnets in our tests, so it is as sure as the calculated order and structure."}, "notes": ["The class leaves out the moments of the 4f electrons that are held in the core, and so holds only while those have no order of their own.", "The remaining notes are on the crystal's structure and ground state.", "Pr is calculated as trivalent, with its 4f electrons held in the core, so their moment and levels are left out. Its PAW file is pslibrary's, regenerated with an added f projector that was set by agreement with VASP.", "r²SCAN can choose the wrong magnetic order, or give one to a crystal that really has none."], "caution": "The crystal's structure or ground state is in some doubt; see the notes after the results.", "structure": {"cell": {"a": 7.923, "c": 13.589}, "sites": [["Ba", "4a", 0, 0, 0.25], ["Pr", "8h", 0.1631, 0.6631, 0], ["Co", "4b", 0, 0.5, 0.25], ["S", "4c", 0, 0, 0], ["S", "16l", 0.1464, 0.6464, 0.3637]], "relaxed_in": "r²SCAN", "starting_structure": "a measured one from the Crystallography Open Database"}, "values": {"is_altermagnet_without_4f_moments": false, "largest_spin_moment_within_a_sphere_without_4f_moments_μB": 2.26}, "ground_state": {"method": "r²SCAN", "program": "our DFT code", "energy_above_hull_meV_per_atom": 0, "magnetic_order_without_4f_moments": "antiferromagnetic"}, "notes_on_the_results": {"notes": ["In the calculated order, spins are opposed in all of the Co–Co pairs at 5.60 Å and in all at 6.79 Å. The real crystal's pattern can be another.", "It isn't an altermagnet, since an inversion takes one spin's atoms to the other's, which makes the two spins' bands the same at every k-point. None of the orders that were searched is one.", "The remaining notes are on the crystal's structure and ground state.", "Without a U, the gap in r²SCAN of a compound with moments on an open d shell can be several times too narrow."]}}